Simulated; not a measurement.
{"material": "amorphous Si₅₉B₄₁ oxynitride with 21% N", "family": "silicate glasses and oxynitrides", "design": {"base": "Si", "second": "B", "second_percent": 41, "third": null, "third_percent": 0, "fourth": null, "fourth_percent": 0, "nitrogen": 21}, "nominal_atomic_percent": {"B": 15.62, "N": 13.0, "O": 48.9, "Si": 22.48}, "method": "One cell of this glass, which learned potentials quenched from the melt and DFT then relaxed. One cell's values scatter about the glass's. Springs kept the hot anions from pairing. So fast a quench leaves more disorder than a real glass has, and the composition may really crystallise or unmix. VASP then calculated the cells in r²SCAN+rVV10 at one k-point, without spin. A cell counts as relaxed if no force is over 0.15 eV/Å. A learned potential proposes how the ions follow a strain or a field, and directions in which it slides are pinned. That can leave one cell's modulus a fifth too high. The moduli are Voigt's averages, an upper bound. Neighbours are counted within 1.32 times the cation's usual distance to its three nearest anions, and their means are over the cations. The mean bond length averages each kind of bond's median. The formation energy is from the elements' crystals and molecules, whose runs had their own cutoff and k-meshes, with no correction. The electrons' responses are plain r²SCAN's. The spectrum is of independent electrons on a finer mesh, with the empty bands raised by HSE06's shift. Tauc's line is fitted where α is 30,000 to 100,000 per cm, and no gap is given where it ends well below the cells' lowest transitions. The index is at 633 nm, from ε∞ in a finite field, with that spectrum's dispersion.", "check_against_measurements": {"summary": "Against measurements on dense films and bulk glasses of oxides and oxynitrides, this method's mean error, and its root-mean-square error in a change, were: density 1% low and 5% (45 cases); Young's modulus 18% low and 21% (29 cases); index 1% high and 3% (34 cases); dielectric constant κ 3% low and 37% (76 cases); Tauc gap 13% low and 23% (31 cases, and 1 with no value). Over amorphous materials of all sorts, they were 1% high and 2% for 50 bond lengths, and 1% high and 13% for 53 coordination numbers. No formation energy or thermal conductivity was compared.", "properties": {"density": {"bar": "met", "least_change_taken_as_resolved": "12%"}, "Young's modulus": {"bar": "missed, with an error in a change of 21% (23% among films), against a bar of 11% and 64% for predicting no change", "least_change_taken_as_resolved": "26%"}, "refractive index": {"bar": "missed, with an error in a change of 4.1% among films, against a bar of 3.5% and 19% for predicting no change", "least_change_taken_as_resolved": "7%"}, "dielectric constant κ": {"bar": "missed, with an error in a change of 37% (45% among films), against a bar of 15% and 90% for predicting no change", "least_change_taken_as_resolved": "57%"}, "Tauc gap": {"bar": "missed, with an error in a change of 23%, against a bar of 9% and 39% for predicting no change", "least_change_taken_as_resolved": "26%"}, "mean bond length": {"bar": "missed, with an error in a change of 2.7% among films, against a bar of 2% and 22% for predicting no change", "least_change_taken_as_resolved": "4%"}, "mean coordination number": {"bar": "missed, with an error in a change of 13% (15% among films), against a bar of 10% and 69% for predicting no change", "least_change_taken_as_resolved": "17%"}}}, "caution": "Some of these results are doubtful; see the notes after them.", "atoms_in_the_cell": {"B": 16, "N": 12, "O": 48, "Si": 21}, "density_g_per_cm3": 2.202, "youngs_modulus_gpa": 70.369, "mean_coordination": 3.541, "mean_bond_length_angstrom": 1.557, "formation_energy_ev_per_atom": -2.345, "bulk_modulus_gpa": 42.314, "shear_modulus_gpa": 28.773, "failures": [], "structure_from_the_learned_potential": {"cubic_cell_side_angstrom": 10.868, "positions_angstrom": {"B": [[4.562, 2.084, 5.583], [4.557, 5.072, 2.728], [3.769, 10.247, 9.594], [8.808, 2.719, 8.878], [7.414, 9.063, 4.758], [1.698, 7.351, 10.867], [1.336, 5.034, 4.465], [6.902, 3.966, 9.744], [8.76, 10.849, 5.409], [6.403, 0.539, 1.74], [3.442, 5.571, 8.135], [3.574, 7.174, 1.56], [7.708, 8.323, 1.065], [2.985, 2.21, 1.803], [3.707, 7.665, 9.748], [2.404, 0.369, 2.245]], "N": [[8.205, 3.36, 10.065], [3.63, 6.549, 8.915], [8.621, 9.846, 4.386], [9.835, 5.039, 1.044], [1.644, 1.286, 1.341], [4.279, 8.919, 9.364], [6.083, 9.3, 4.178], [3.01, 7.621, 0.245], [1.108, 5.245, 3.036], [3.619, 5.76, 1.838], [3.988, 8.178, 2.576], [0.473, 6.998, 10.622]], "O": [[7.575, 8.182, 5.777], [0.074, 0.244, 10.698], [6.741, 4.586, 8.551], [9.744, 0.924, 5.682], [6.881, 9.712, 8.851], [6.118, 1.7, 1.12], [3.747, 2.532, 0.639], [1.998, 10.005, 2.568], [10.193, 0.15, 2.497], [1.666, 2.151, 9.557], [10.056, 2.18, 8.905], [2.088, 4.039, 4.993], [3.479, 1.082, 2.622], [5.286, 3.232, 5.36], [7.063, 4.904, 4.221], [1.062, 3.161, 7.263], [8.658, 9.028, 1.738], [4.573, 0.267, 8.886], [9.979, 2.364, 1.036], [8.073, 2.698, 4.886], [1.57, 4.583, 0.462], [2.622, 10.545, 10.223], [7.927, 8.014, 10.624], [5.806, 5.636, 6.397], [5.216, 9.6, 6.739], [8.952, 8.302, 8.101], [10.217, 7.917, 5.837], [8.397, 6.048, 6.907], [0.123, 4.514, 9.333], [7.631, 0.382, 6.152], [5.562, 10.323, 1.694], [9.598, 4.458, 3.725], [3.351, 2.161, 6.237], [6.55, 7.936, 1.72], [10.078, 6.977, 3.333], [5.835, 3.906, 10.574], [0.745, 5.912, 5.321], [8.196, 2.615, 7.615], [6.64, 7.164, 8.468], [5.28, 4.005, 2.264], [7.912, 3.464, 2.124], [2.666, 3.319, 2.565], [4.601, 5.451, 4.04], [3.492, 9.699, 4.753], [1.517, 8.095, 4.149], [7.63, 0.482, 2.343], [3.262, 4.563, 7.344], [5.079, 0.885, 5.204]], "Si": [[10.317, 5.476, 2.679], [6.903, 5.837, 7.569], [8.773, 10.283, 2.748], [0.547, 3.039, 8.786], [1.592, 0.85, 10.497], [8.129, 3.819, 3.719], [0.202, 7.283, 4.616], [2.752, 8.936, 3.543], [2.416, 3.462, 6.452], [5.547, 8.923, 2.569], [4.974, 10.133, 5.235], [5.358, 9.784, 8.317], [10.762, 1.005, 1.275], [2.242, 4.715, 1.905], [8.427, 1.841, 6.209], [0.247, 5.347, 10.737], [7.646, 8.3, 9.069], [5.251, 3.034, 0.934], [5.68, 4.767, 5.043], [8.856, 7.601, 6.631], [8.919, 3.559, 0.828]]}}, "structure_relaxed_by_dft": {"cubic_cell_side_angstrom": 10.861, "positions_angstrom": {"B": [[4.569, 2.089, 5.599], [4.539, 5.067, 2.742], [3.77, 10.231, 9.597], [8.787, 2.737, 8.852], [7.426, 9.068, 4.775], [1.685, 7.354, 10.836], [1.327, 5.012, 4.432], [6.889, 3.984, 9.749], [8.792, 10.842, 5.403], [6.407, 0.532, 1.742], [3.45, 5.556, 8.149], [3.569, 7.164, 1.566], [7.7, 8.303, 1.088], [2.98, 2.199, 1.774], [3.733, 7.644, 9.756], [2.408, 0.351, 2.237]], "N": [[8.193, 3.373, 10.043], [3.697, 6.514, 8.943], [8.635, 9.84, 4.39], [9.832, 5.051, 1.018], [1.638, 1.271, 1.322], [4.299, 8.904, 9.376], [6.092, 9.295, 4.194], [2.994, 7.61, 0.252], [1.103, 5.231, 3.004], [3.617, 5.753, 1.837], [3.989, 8.163, 2.592], [0.466, 7.007, 10.548]], "O": [[7.587, 8.206, 5.812], [0.048, 0.234, 10.684], [6.71, 4.614, 8.562], [9.757, 0.954, 5.66], [6.903, 9.731, 8.886], [6.104, 1.687, 1.115], [3.746, 2.534, 0.614], [1.992, 9.991, 2.587], [10.188, 0.172, 2.501], [1.638, 2.127, 9.531], [10.024, 2.168, 8.879], [2.087, 4.021, 4.967], [3.488, 1.065, 2.589], [5.29, 3.241, 5.38], [7.057, 4.91, 4.223], [1.041, 3.137, 7.231], [8.635, 9.051, 1.736], [4.582, 0.265, 8.899], [9.972, 2.374, 1.018], [8.053, 2.681, 4.847], [1.567, 4.593, 0.421], [2.6, 10.52, 10.19], [7.912, 7.986, 10.639], [5.8, 5.655, 6.4], [5.232, 9.597, 6.76], [8.97, 8.299, 8.127], [10.221, 7.903, 5.853], [8.392, 6.049, 6.927], [0.104, 4.497, 9.301], [7.656, 0.368, 6.173], [5.598, 10.283, 1.685], [9.583, 4.458, 3.697], [3.353, 2.168, 6.245], [6.561, 7.886, 1.761], [10.07, 6.978, 3.329], [5.842, 3.922, 10.602], [0.724, 5.881, 5.296], [8.188, 2.653, 7.578], [6.638, 7.193, 8.468], [5.252, 3.982, 2.291], [7.89, 3.485, 2.095], [2.645, 3.302, 2.533], [4.583, 5.448, 4.056], [3.503, 9.696, 4.76], [1.524, 8.076, 4.164], [7.623, 0.504, 2.373], [3.22, 4.577, 7.328], [5.087, 0.889, 5.223]], "Si": [[10.307, 5.481, 2.656], [6.887, 5.858, 7.578], [8.772, 10.294, 2.759], [0.524, 3.021, 8.756], [1.573, 0.827, 10.474], [8.112, 3.82, 3.695], [0.198, 7.275, 4.62], [2.758, 8.922, 3.558], [2.403, 3.463, 6.437], [5.553, 8.897, 2.587], [4.987, 10.127, 5.253], [5.38, 9.777, 8.34], [10.748, 1.013, 1.267], [2.242, 4.704, 1.866], [8.416, 1.849, 6.185], [0.243, 5.359, 10.69], [7.659, 8.309, 9.089], [5.247, 3.032, 0.948], [5.675, 4.775, 5.052], [8.863, 7.601, 6.656], [8.911, 3.573, 0.809]]}}, "notes_on_the_results": {"known_limit": "Over the 6 cells of amorphous Si₅₉B₄₁ oxynitride with 21% N, 11 of the 93 B atoms have only two neighbours. The learned potential's fast quench often leaves such atoms, so boron's coordination here, and the properties that depend on it, needn't be a real glass's."}, "run_times": ["melt and quench on the learned potential PET-MAD-S 1.6 (with VASP's single points, to correct its pressure), 6 runs (97 to 102 atoms): 5,402 to 10,629 s each on 4 vCPUs (AMD EPYC, Intel Xeon).", "r²SCAN+rVV10 relaxation in VASP, 6 runs (97 to 102 atoms): 286 to 490 s each on 16 vCPUs (AMD EPYC, Intel Xeon).", "r²SCAN response to a field in VASP, 4 runs (97 to 102 atoms): 964 to 1,511 s each on 16 vCPUs (AMD EPYC, Intel Xeon).", "r²SCAN+rVV10 force constants in VASP, 4 runs (97 to 102 atoms): 410 to 1,355 s each on 16 vCPUs (AMD EPYC).", "r²SCAN+rVV10 elastic constants in VASP, 6 runs (97 to 102 atoms): 599 to 1,334 s each on 16 vCPUs (AMD EPYC, Intel Xeon).", "HSE06 levels in VASP, 4 runs (97 to 102 atoms): 74 to 149 s each on 16 vCPUs (AMD EPYC, Intel Xeon).", "r²SCAN optical spectrum in VASP, 4 runs (97 to 102 atoms): 458 to 1,036 s each on 16 vCPUs (AMD EPYC, Intel Xeon).", "r²SCAN response to a field in VASP (again, by damped steps, as the Born charges had missed their sum rule), 2 runs (97 to 102 atoms): 1,920 to 2,300 s each on 16 vCPUs (AMD EPYC)."]}